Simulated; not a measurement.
{"formula": "Y5Ge2Sb2", "space_group": "Cmce", "property": "Mössbauer parameters", "of": {"nucleus": "121Sb"}, "method": {"name": "r²SCAN+rVV10", "program": "dft", "known_error": "In our tests its isomer shifts missed 16 measured ones by 0.5 mm/s on average, and its quadrupole couplings missed 83 measured ones of various elements, three of them Sb's, by 10% in the median."}, "notes": ["The parameters are for atoms at rest. Velocities are for the γ ray of 37.13 keV. The coupling is eQVzz, for the ground level's tabulated quadrupole moment Q of −543 mb (Stone, IAEA, INDC(NDS)-0833, 2021).", "The isomer shift is against InSb, from the density at the nucleus by a straight line that is fitted to the measured shifts of 16 sites. In our tests that line put InSb itself at +0.47 mm/s, and not at zero. How well it ranks similar crystals hasn't been tested.", "Spin–orbit coupling is left out, which can move the gradients at and beside Sb. In our tests it moved some heavy elements' by next to nothing, and Bi's in Bi₂Se₃ by over half."], "values": {"sites": {"Sb": {"isomer_shift_mm_per_s": 1.51, "quadrupole_coupling_mm_per_s": 1.8, "Vzz_1e21_V_per_m2": -4.11, "asymmetry": 0.64, "Vzz_axis": "along a (towards a neighbouring Y)"}}}, "structure": {"cell": {"a": 15.067, "b": 7.909, "c": 7.931}, "sites": [["Y", "4a", 0, 0, 0], ["Y", "16g", 0.1271, 0.1625, 0.3384], ["Ge", "8f", 0, 0.1418, 0.6405], ["Sb", "8d", 0.2043, 0, 0]], "relaxed_in": "r²SCAN+rVV10", "starting_structure": "a calculated one from the Materials Project"}, "ground_state": {"method": "r²SCAN+rVV10", "program": "dft", "energy_above_hull_meV_per_atom": 5, "magnetic_order": "none"}, "notes_on_the_results": {"notes": ["By Löwdin's projections, Sb's valence shell holds 1.52 s and 3.98 p electrons, of which the p orbital along the axis of Vzz holds 1.33 electrons, and the two across it 1.32 each on average. These counts move charge from anions to cations, so they compare only between sites with like neighbours, and to about 0.03 electron. In our tests an imbalance of under 0.2 electron followed the gradient poorly. In a few test crystals an s electron was worth about −19 mm/s of shift, and a p electron +1."]}, "run_times": {"this_property": ["r²SCAN+rVV10 single point with electric field gradients, 2 runs (18 atoms): 19 s (200 k-points) and 31 s (448 k-points) on 16 vCPUs (AMD EPYC).", "r²SCAN+rVV10 single point (18 atoms, 200 k-points): 29 s on 16 vCPUs (AMD EPYC).", "Together these used 21 vCPU-minutes."]}}